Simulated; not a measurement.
{"formula": "Pd2Zn3Al2", "space_group": "C2/m", "property": "electric field gradients and quadrupole couplings", "method": {"name": "r²SCAN", "program": "our DFT code", "known_error": "In our tests on 74 crystals, 83 quadrupole couplings of various elements lay typically 10% from the measured ones, and within 25% four times in five, though small ones can be far off."}, "notes": ["The gradients are for atoms at rest. Vzz is the tensor's principal value of largest size. A coupling is the size of eQVzz/h, for the isotope's tabulated quadrupole moment Q (Stone, IAEA, INDC(NDS)-0833, 2021). A site's number counts its element's sites in the structure's order.", "The gradient at Pd is what is left of large parts that cancel. In our repeats of gradients over 0.3 × 10²¹ V/m² that passed our other checks, our DFT code's and VASP's sizes differed by over a quarter at 3 of 36 sites of Pd and 12 of 55 of Pt."], "caution": "Some of these results are doubtful; see the notes after them.", "values": {"sites": {"Pd": {"Vzz_1e21_V_per_m2": 3.2, "asymmetry": 0.82, "isotope": "105Pd", "quadrupole_coupling_size_MHz": 51.0, "highest_NQR_line_MHz": 13.9}, "Zn1": {"Vzz_1e21_V_per_m2": 3.24, "asymmetry": 0.95, "isotope": "67Zn", "quadrupole_coupling_size_MHz": 9.57, "highest_NQR_line_MHz": 2.55}, "Zn2": {"Vzz_1e21_V_per_m2": -1.79, "asymmetry": 0.29, "isotope": "67Zn", "quadrupole_coupling_size_MHz": 5.27, "highest_NQR_line_MHz": 1.56}, "Al": {"Vzz_1e21_V_per_m2": -0.96, "asymmetry": 0.53, "Vzz_axis": "along its bonds to Al and Pd", "isotope": "27Al", "quadrupole_coupling_size_MHz": 3.42, "highest_NQR_line_MHz": 0.978}}}, "structure": {"cell": {"a": 8.796, "b": 3.567, "c": 6.342, "beta": 95.59}, "sites": [["Pd", "4i", 0.4208, 0, 0.2905], ["Zn", "2a", 0, 0, 0], ["Zn", "4i", 0.2889, 0, 0.8648], ["Al", "4i", 0.1366, 0, 0.4201]], "relaxed_in": "r²SCAN", "starting_structure": "a calculated one from the Alexandria database"}, "ground_state": {"method": "r²SCAN", "program": "our DFT code", "energy_above_hull_meV_per_atom": 51, "magnetic_order": "none"}, "notes_on_the_results": {"notes": ["By Löwdin's projections, Al's p orbital along the axis of Vzz holds 0.91 electrons, and the two across it 0.90 each on average. These counts move charge from anions to cations, so they compare only between sites with like neighbours, and to about 0.03 electron. In our tests an imbalance of under 0.2 electron followed the gradient poorly.", "At Pd, Zn1 and Zn2, a coarser mesh of k-points may change the gradient by up to a quarter, or by 0.04 × 10²¹ V/m² where it is small.", "Where the asymmetry is near 1, Vzz's sign and axis say little."]}, "run_times": {"this_property": ["Our DFT code, r²SCAN single point with electric field gradients, 2 runs (7 atoms): 13 s (1,920 k-points) and 32 s (4,032 k-points) on 16 vCPUs (AMD EPYC).", "Our DFT code, r²SCAN single point (7 atoms, 960 k-points): 16 s on 16 vCPUs (AMD EPYC).", "Together these used 16 vCPU-minutes."]}}